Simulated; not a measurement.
{"formula": "TiV2Te6", "space_group": "C2/m", "property": "magnetocrystalline anisotropy and orbital moments", "method": {"name": "r²SCAN with spin–orbit coupling, in the projected form, by second variation, summed by tetrahedra", "program": "dft", "known_error": "On 20 ferromagnetic metals in our tests, given their measured structures and orders, it had the measured easy direction for 16 and the anisotropy constant within a factor of two for 10, but another order can reverse its sign. r²SCAN has no unique form for spins that can tilt. On 60 random magnets with small cells, in the DFT code but with smearing, older PAW data and coarser k-meshes, the spin–orbit part in its multicollinear form, which we trust less, differed from the projected form's by a median of 21%, and had the other sign for 6. In the projected form, second variation came within 10% of self-consistent runs for 56 of the 58 of those that had both."}, "notes": ["The anisotropy is for 0 K, and includes the dipolar energy. We haven't tested the orbital moments against measurements.", "An element's sites are numbered as they come in the structure.", "The remaining notes are on the crystal's structure and ground state.", "r²SCAN+rVV10 can give a metal moments that are too large, or that the real one lacks, and can choose the wrong order."], "caution": "The crystal's structure or ground state is in some doubt; see the notes after the results.", "values": {"anisotropy_constant_MJ_per_m3": 0.54, "anisotropy_energy_meV_per_magnetic_atom": 0.4, "easy_axis": "b", "hard_axis": "[0.16 0 1]", "direction_is_clear_of_the_k_point_error": true, "spin_magnetisation_T": 0.16, "orbital_moments_μB": {"spins along b": {"Ti": 0.011, "V": -0.016, "Te1": 0.011, "Te2": 0.003}, "spins along [1 0 0.07]": {"Ti": 0.012, "V": -0.017, "Te1": 0.009, "Te2": 0.003}}}, "structure": {"cell": {"a": 14.551, "b": 3.678, "c": 9.233, "beta": 106.85}, "sites": [["Ti", "2a", 0, 0, 0], ["V", "4i", 0.3451, 0, 0.6832], ["Te", "4i", 0.0179, 0, 0.3077], ["Te", "4i", 0.2999, 0, 0.3706], ["Te", "4i", 0.3571, 0, 0.981]], "relaxed_in": "r²SCAN+rVV10", "starting_structure": "a calculated one, made by putting other elements into a structure from the Materials Project or the Crystallography Open Database and relaxing it with the learned potential PET-OMat"}, "ground_state": {"method": "r²SCAN+rVV10", "program": "dft", "energy_above_hull_meV_per_atom": 67, "magnetic_order": "ferromagnetic", "kind_of_order_is_decided_in_this_method": false}, "notes_on_the_results": {"notes": ["Spin–orbit coupling is added to the collinear state by second variation. In r²SCAN the spin moments within atomic spheres are Ti 0.19, V 1.70, Te1 −0.12, Te2 −0.11, Te3 −0.05 μB.", "The easiest direction is b. Spins along [1 0 0.07] cost 0.398 meV per magnetic atom more, and along [0.16 0 1], the hardest, 0.578. The barrier between the first two is K = 0.54 MJ/m³, to within about 0.13 from the k-points and how they are summed.", "In meV per magnetic atom, the energy along [1 0 0.07] less that along b is made of +0.388 from spin–orbit coupling in second variation with smearing, −0.001 from removing the smearing and +0.011 from the dipolar fields between the atoms (without a sample's shape). Half the change in each element's spin–orbit energy is Ti +0.012, V +0.015, Te +0.350. That splits what two elements cause together equally between them, and would add up to the first part if second order were exact.", "Orbital moments are means over a site's atoms, projected on orthogonalised (Löwdin) atomic orbitals, in second variation, and positive where parallel to the atom's spin.", "The anisotropy field 2|K|/M would be 8.6 T and the hardness 5.22, but no field, magnetic hardness or energy product is given as a value where μ₀M is under 0.2 T.", "The dipolar part is summed over the spin density of the run without spin–orbit coupling. It leaves out each atom's field on itself, taking an atom to be all the points that lie nearest to it. With touching spheres as the atoms, it would be +0.010 meV per magnetic atom, in place of +0.011.", "In its projected form, r²SCAN sees the spin density only along the direction that is being tested, so a tilt of the spins away from that direction has no exchange field.", "The finest k-mesh has 5,184 points. The directions' energies are summed on it by tetrahedra, which have no smearing but converge more slowly with the k-mesh. The density, the spin and orbital moments and the elements' shares have a Gaussian smearing of 0.1 eV. The PAW data and the cutoff, of 429 eV, are the defaults of the DFT code.", "The remaining notes are on the crystal's structure and ground state.", "The magnetic order is undecided, since the lowest states are too close to rank with confidence."]}, "run_times": {"this_property": ["r²SCAN single point (9 atoms, 192 k-points, spin-polarised): 24 s on 8 vCPUs (Intel Xeon).", "NumPy and SciPy, dipolar sum over the spin density: 5 s on 8 vCPUs (Intel Xeon).", "r²SCAN single point with force-theorem magnetic anisotropy, continued from the converged state, 2 runs (9 atoms, 192 k-points, spin-polarised): 2.9 min (1,536-point k-mesh for the non-self-consistent bands) and 5.5 min (5,184-point k-mesh for the non-self-consistent bands) on 8 vCPUs (Intel Xeon).", "Together these used 71 vCPU-minutes."]}}